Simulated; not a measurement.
{"material": "amorphous SiO₂/largely crystalline HfO₂ with an oxide layer of 75% Nb and 25% Ca", "family": "dipole layers between amorphous silica and largely crystalline hafnia", "design": {"dopant": "Ca", "codopant": "Nb", "share": 75}, "added_cations_1e14_per_cm2": {"Ca": 1.81, "Nb": 5.44}, "method": "Learned potentials made this structure. NEP89 quenched the two films, and PET-MAD relaxed them, and then, with every mass set to 25 u, melted the middle of the stack at 5000 K, held it at 3200 K for 4.5 ps, cooled it to 1400 K in 9 ps and then to 100 K, and relaxed it. r²SCAN at 500 eV (PAW, Γ point, dipole correction) then relaxed it for up to 12 steps, towards 0.12 eV/Å. Atoms tagged 0 stayed where the potentials put them, and those tagged 2 moved as one body. The undoped stacks' and crystalline oxides' values were calculated beforehand in the DFT code, with the same PAW files. A threshold shift is the vacuum step of a blank, which is the same stack with a layer of HfO₂, less this stack's.", "check_against_measurements": "This method missed its check: for six elements, differences between mean shifts were 0.32 V off, where 0.25 was allowed and predicting no change gives 0.44. That supports a large change's direction, and not its size. The other quantities are unchecked. No measured shift was compared for Ca. No measured shift was compared for Nb.", "limits": "There is no silicon channel, gate metal or fixed charge, and the layer was put at the interface by hand. The potentials have no explicit long-range electrostatics. PET-MAD's energies favour large dipoles more than r²SCAN's do, so it probably exaggerates differences between layers. The slab's free faces can set its gap. The melt's height is fixed by an assumed volume for each oxide, which the added thickness mostly repeats.", "note": "This is one small glass. Its step scatters from glass to glass by 0.6 to 1.2 V, depending on the layer, so only the mean of many is a prediction. A state's shares are as the DFT code divides it among the atoms, and another division would give other shares.", "zero_of_the_shifts": "The blank only adds HfO₂ to HfO₂, which should shift nothing, yet its vacuum step lies 0.26 ± 0.05 V from that of the stack with no layer, for an unknown cause. So the zero of these shifts is unsure by about that much, and those from the blank were mostly more negative than the measured ones.", "threshold_shift_of_all_cells_V": {"mean": -0.289, "standard_error": 0.073, "cells": 126, "mean_from_the_stack_with_no_layer": -0.029}, "r2SCAN": {"vacuum_step_hafnia_less_silica_eV": -1.75, "slab_gap_eV": 3.418, "highest_filled_state_shares": {"O": 0.95, "Si": 0.0, "Hf": 0.05, "Nb": 0.0, "Ca": 0.0}, "lowest_empty_state_shares": {"O": 0.31, "Si": 0.0, "Hf": 0.06, "Nb": 0.63, "Ca": 0.0}, "threshold_shift_V": 0.047, "largest_force_left_eV_per_angstrom": 0.093, "dopants": {"Ca": {"effective_coordination_number": 5.9, "oxygen_bond_angstrom": 2.44, "share_of_its_oxygens_on_Si": 0.31, "share_of_its_oxygens_on_Hf": 0.69}, "Nb": {"effective_coordination_number": 4.41, "oxygen_bond_angstrom": 1.899, "share_of_its_oxygens_on_Si": 0.24, "share_of_its_oxygens_on_Hf": 0.6}}, "Si_O_Si_bridges": 44, "oxygens_on_one_Si": 8, "O_O_bonds": 0}, "structure_from_the_learned_potentials": {"cell_angstrom": [10.5, 10.5, 29.0], "elements": "O O O O O Si Si Si Si O Si Si O O O O O O O O Si Si O O Si Si O O O O Si O O Si Si O O Si O O Si Si Si Si O Si O O O O O O Si Si O O O Si O O O O O Si O O O O O Si O O Hf O Hf Hf Hf Hf O O O O O O O O O O O Hf O O O O O O O O O O O O O O Hf Hf Hf O O O O O Hf Hf Hf O O O O O Hf Hf Hf Hf Hf Hf O Hf O Hf Hf O O O O O Hf Hf O O Hf O O O Nb Nb O O Nb O Nb O O O O Nb Nb O O O O O Ca O O Ca O O O", "tags": "0110100111100100111001010110001111000011111110111000011100000000001110012211112111212112212221211212122112122121212112121221222211221111212221121111111111111111111111111", "positions_angstrom": [[1.5, 6.109, 8.363], [7.075, 2.221, 15.352], [9.914, 7.648, 11.807], [9.453, 1.032, 5.036], [1.593, 9.979, 20.285], [4.208, 8.184, 6.042], [9.647, 2.476, 5.831], [6.691, 7.684, 12.628], [0.836, 8.203, 11.304], [3.603, 9.683, 10.465], [8.975, 6.172, 11.014], [3.072, 6.487, 8.23], [7.533, 4.379, 7.733], [9.397, 3.067, 16.659], [8.498, 3.562, 5.418], [2.8, 2.696, 7.356], [2.032, 1.557, 9.54], [1.483, 3.608, 11.423], [2.057, 7.304, 12.058], [9.347, 2.106, 7.394], [7.524, 4.675, 6.146], [10.468, 3.72, 11.99], [7.769, 8.031, 7.475], [5.719, 0.528, 10.801], [6.704, 9.218, 7.505], [0.253, 7.079, 8.698], [4.474, 9.5, 19.04], [3.265, 4.152, 5.271], [8.193, 6.123, 5.762], [9.105, 8.671, 5.235], [2.481, 2.55, 10.753], [5.781, 4.694, 9.617], [9.132, 0.596, 9.555], [7.26, 4.14, 9.316], [9.963, 10.041, 5.548], [0.976, 9.902, 5.028], [5.645, 8.907, 6.32], [2.952, 1.328, 8.22], [7.422, 2.546, 9.649], [2.878, 1.424, 11.882], [6.653, 0.165, 12.062], [2.759, 10.282, 11.725], [8.526, 1.752, 10.534], [4.37, 4.875, 10.315], [9.503, 6.576, 9.534], [2.338, 2.895, 5.799], [7.95, 1.096, 11.89], [3.66, 6.245, 9.75], [9.993, 5.262, 11.968], [3.351, 7.867, 7.395], [0.69, 3.065, 5.667], [9.98, 10.101, 7.17], [4.397, 5.188, 5.909], [4.921, 10.235, 9.655], [5.846, 9.137, 8.916], [3.645, 3.434, 10.087], [5.934, 4.643, 5.706], [2.359, 10.478, 5.644], [3.961, 5.355, 7.478], [3.424, 9.337, 5.222], [2.252, 0.192, 7.276], [2.692, 1.472, 5.049], [4.458, 0.77, 8.484], [8.807, 7.499, 6.368], [10.143, 7.243, 7.231], [4.354, 6.725, 5.295], [7.103, 7.564, 14.192], [7.658, 6.603, 11.921], [8.21, 4.83, 10.365], [9.003, 0.622, 7.952], [7.481, 0.161, 7.522], [0.946, 8.195, 9.667], [4.012, 5.031, 23.543], [5.162, 3.28, 23.968], [10.068, 8.622, 20.023], [4.076, 2.738, 17.15], [3.494, 8.162, 16.178], [0.323, 3.423, 17.934], [10.412, 3.29, 23.972], [2.103, 3.3, 16.59], [7.578, 5.054, 17.97], [6.567, 6.239, 20.091], [2.72, 3.288, 23.918], [1.637, 3.36, 20.223], [5.483, 5.032, 22.154], [7.79, 10.027, 15.646], [1.452, 1.749, 14.531], [5.482, 8.533, 22.151], [10.409, 10.289, 23.966], [5.512, 5.629, 18.464], [7.967, 10.287, 23.917], [8.009, 8.537, 21.96], [5.483, 1.535, 22.149], [0.953, 5.35, 18.297], [2.718, 10.285, 23.914], [9.308, 10.44, 19.866], [3.28, 9.88, 13.217], [2.762, 1.54, 21.959], [3.691, 1.721, 18.809], [2.76, 8.539, 21.954], [3.893, 6.884, 14.652], [5.159, 10.284, 23.964], [5.157, 6.782, 23.966], [9.458, 3.412, 19.472], [7.078, 8.028, 16.152], [1.348, 10.29, 22.441], [2.101, 1.414, 19.777], [8.011, 5.036, 21.962], [10.408, 6.786, 23.968], [7.214, 9.024, 18.016], [7.966, 6.79, 23.917], [0.041, 8.667, 18.13], [6.601, 3.284, 22.442], [8.26, 1.761, 19.917], [1.351, 3.29, 22.443], [4.195, 1.92, 15.149], [6.627, 0.224, 20.313], [8.012, 1.539, 21.961], [7.62, 1.285, 18.135], [7.969, 3.287, 23.919], [2.427, 5.247, 19.744], [4.01, 8.533, 23.54], [9.26, 8.537, 23.545], [8.259, 5.153, 19.889], [6.597, 6.784, 22.442], [9.264, 5.036, 23.546], [2.716, 6.789, 23.91], [4.015, 1.533, 23.542], [1.446, 7.027, 20.355], [0.457, 7.042, 16.977], [6.599, 10.285, 22.442], [0.232, 8.539, 22.155], [5.308, 9.252, 15.704], [6.98, 3.322, 20.357], [3.784, 4.442, 18.493], [0.746, 1.507, 18.334], [9.264, 1.539, 23.546], [3.065, 8.321, 19.773], [0.234, 1.542, 22.155], [2.761, 5.034, 21.957], [1.346, 6.788, 22.439], [9.267, 6.838, 19.913], [5.364, 0.976, 17.094], [0.232, 5.038, 22.153], [3.538, 6.481, 12.906], [2.909, 0.694, 14.599], [4.025, 6.571, 19.842], [5.096, 7.477, 12.371], [7.602, 3.779, 16.354], [2.574, 7.69, 17.912], [6.259, 0.529, 15.324], [0.334, 5.235, 15.677], [7.081, 9.124, 12.018], [7.806, 4.938, 15.065], [1.229, 9.75, 11.664], [1.289, 3.88, 14.833], [6.103, 10.373, 18.576], [5.909, 0.484, 13.457], [9.038, 7.372, 16.23], [5.663, 3.922, 16.973], [2.748, 10.102, 16.05], [1.565, 7.729, 15.573], [9.251, 6.384, 14.068], [10.383, 3.467, 13.584], [4.325, 5.038, 11.939], [9.449, 0.038, 17.395], [2.465, 4.811, 13.85], [9.712, 2.68, 11.056], [5.43, 7.023, 17.066]]}, "structure_after_r2SCAN": {"cell_angstrom": [10.5, 10.5, 29.0], "elements": "O O O O O Si Si Si Si O Si Si O O O O O O O O Si Si O O Si Si O O O O Si O O Si Si O O Si O O Si Si Si Si O Si O O O O O O Si Si O O O Si O O O O O Si O O O O O Si O O Hf O Hf Hf Hf Hf O O O O O O O O O O O Hf O O O O O O O O O O O O O O Hf Hf Hf O O O O O Hf Hf Hf O O O O O Hf Hf Hf Hf Hf Hf O Hf O Hf Hf O O O O O Hf Hf O O Hf O O O Nb Nb O O Nb O Nb O O O O Nb Nb O O O O O Ca O O Ca O O O", "tags": "0110100111100100111001010110001111000011111110111000011100000000001110012211112111212112212221211212122112122121212112121221222211221111212221121111111111111111111111111", "positions_angstrom": [[1.5, 6.109, 8.363], [7.321, 2.399, 15.343], [10.087, 7.692, 11.874], [9.453, 1.032, 5.036], [1.95, 10.144, 20.289], [4.208, 8.184, 6.042], [9.647, 2.476, 5.831], [6.856, 7.802, 12.637], [0.985, 8.251, 11.319], [3.699, 9.722, 10.524], [9.067, 6.217, 11.021], [3.072, 6.487, 8.23], [7.533, 4.379, 7.733], [9.697, 3.254, 16.652], [8.498, 3.562, 5.418], [2.8, 2.696, 7.356], [2.09, 1.596, 9.566], [1.598, 3.68, 11.389], [2.23, 7.397, 12.081], [9.347, 2.106, 7.394], [7.524, 4.675, 6.146], [10.594, 3.765, 11.984], [7.769, 8.031, 7.475], [5.808, 0.593, 10.778], [6.704, 9.218, 7.505], [0.293, 7.138, 8.698], [4.815, 9.692, 19.048], [3.265, 4.152, 5.271], [8.193, 6.123, 5.762], [9.105, 8.671, 5.235], [2.587, 2.595, 10.754], [5.871, 4.792, 9.655], [9.17, 0.626, 9.554], [7.326, 4.199, 9.327], [9.963, 10.041, 5.548], [0.976, 9.902, 5.028], [5.645, 8.907, 6.32], [2.952, 1.328, 8.22], [7.511, 2.617, 9.676], [2.98, 1.486, 11.901], [6.748, 0.26, 12.046], [2.859, 10.34, 11.774], [8.626, 1.815, 10.532], [4.445, 4.936, 10.328], [9.52, 6.764, 9.57], [2.338, 2.895, 5.799], [8.037, 1.199, 11.899], [3.685, 6.265, 9.741], [10.088, 5.297, 11.953], [3.351, 7.867, 7.395], [0.69, 3.065, 5.667], [9.98, 10.101, 7.17], [4.397, 5.188, 5.909], [4.978, 10.274, 9.666], [5.865, 9.148, 8.924], [3.768, 3.47, 10.11], [5.934, 4.643, 5.706], [2.359, 10.478, 5.644], [3.961, 5.355, 7.478], [3.424, 9.337, 5.222], [2.252, 0.192, 7.276], [2.692, 1.472, 5.049], [4.458, 0.77, 8.484], [8.807, 7.499, 6.368], [10.143, 7.243, 7.231], [4.354, 6.725, 5.295], [7.317, 7.744, 14.191], [7.79, 6.689, 11.939], [8.323, 4.899, 10.327], [9.003, 0.622, 7.952], [7.481, 0.161, 7.522], [1.066, 8.213, 9.673], [4.384, 5.215, 23.56], [5.534, 3.464, 23.985], [10.42, 8.776, 20.041], [4.358, 2.92, 17.149], [3.775, 8.292, 16.181], [0.622, 3.6, 17.933], [10.784, 3.473, 23.989], [2.374, 3.49, 16.583], [7.9, 5.21, 17.971], [6.9, 6.397, 20.098], [3.092, 3.471, 23.936], [1.974, 3.545, 20.243], [5.855, 5.215, 22.171], [8.027, 10.216, 15.619], [1.686, 1.865, 14.619], [5.854, 8.717, 22.168], [10.781, 10.472, 23.984], [5.82, 5.792, 18.481], [8.339, 10.471, 23.934], [8.381, 8.72, 21.977], [5.855, 1.718, 22.166], [1.254, 5.527, 18.305], [3.09, 10.468, 23.931], [9.671, 10.608, 19.914], [3.4, 9.95, 13.261], [3.134, 1.723, 21.976], [3.955, 1.908, 18.8], [3.132, 8.722, 21.972], [4.143, 6.952, 14.686], [5.531, 10.467, 23.981], [5.529, 6.965, 23.983], [9.795, 3.587, 19.493], [7.355, 8.214, 16.148], [1.72, 10.473, 22.458], [2.389, 1.592, 19.784], [8.383, 5.219, 21.979], [10.78, 6.97, 23.985], [7.544, 9.187, 18.017], [8.338, 6.974, 23.934], [0.344, 8.818, 18.135], [6.973, 3.467, 22.459], [8.615, 1.924, 19.927], [1.723, 3.474, 22.46], [4.454, 2.01, 15.194], [6.973, 0.404, 20.316], [8.384, 1.723, 21.978], [7.992, 1.441, 18.142], [8.341, 3.471, 23.936], [2.739, 5.432, 19.742], [4.382, 8.716, 23.557], [9.632, 8.72, 23.562], [8.582, 5.318, 19.896], [6.969, 6.967, 22.46], [9.636, 5.22, 23.563], [3.088, 6.972, 23.927], [4.387, 1.717, 23.56], [1.779, 7.225, 20.367], [0.728, 7.194, 16.967], [6.971, 10.468, 22.459], [0.604, 8.722, 22.172], [5.554, 9.442, 15.762], [7.328, 3.486, 20.371], [4.081, 4.621, 18.494], [1.038, 1.69, 18.344], [9.636, 1.722, 23.563], [3.416, 8.502, 19.772], [0.606, 1.726, 22.172], [3.133, 5.217, 21.974], [1.718, 6.971, 22.456], [9.596, 7.0, 19.936], [5.699, 1.19, 17.141], [0.604, 5.221, 22.17], [3.715, 6.582, 12.938], [3.134, 0.8, 14.638], [4.353, 6.744, 19.844], [5.267, 7.572, 12.394], [7.887, 3.953, 16.349], [2.904, 7.846, 17.927], [6.492, 0.715, 15.317], [0.56, 5.394, 15.671], [7.216, 9.229, 11.987], [8.079, 5.12, 15.072], [1.334, 9.807, 11.683], [1.475, 4.001, 14.836], [6.45, 10.552, 18.576], [6.04, 0.59, 13.463], [9.317, 7.583, 16.196], [5.96, 4.091, 16.987], [2.988, 10.233, 16.097], [1.843, 7.876, 15.582], [9.497, 6.592, 14.029], [10.589, 3.516, 13.58], [4.45, 5.135, 11.948], [9.757, 0.174, 17.376], [2.638, 4.928, 13.842], [9.838, 2.716, 11.053], [5.755, 7.172, 17.07]]}, "run_times": ["melt and quench of 2 cells with the learned potential PET-MAD, 64 runs (169 atoms): 3,051 to 6,367 s each on 4 vCPUs (AMD EPYC).", "r²SCAN relaxation, 128 runs (169 atoms): 98 to 828 s each on 16 vCPUs (AMD EPYC, Intel Xeon).", "HSE06 single point, 3 runs (169 atoms): 492 to 898 s each on 16 vCPUs (AMD EPYC, Intel Xeon)."]}